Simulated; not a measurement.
{"formula": "BaSeO3", "space_group": "P2_1/m", "property": "lattice thermal conductivity", "of": {"temperature_K": 600}, "method": {"name": "the phonons' Boltzmann equation with three-phonon, four-phonon and isotope scattering, and wave-like tunnelling between branches, on forces from r²SCAN", "program": "The DFT code, phono3py 4.13 and FourPhonon 1.3, with our own scripts for the force constants", "known_error": "In our tests near 300 K, some in PBEsol, crystals that were too anharmonic for this method or had imaginary modes came out at 0.3 to 4 times the measured value."}, "notes": ["The crystal is taken as perfectly ordered, and any mixing of its elements on one kind of site, as in a solid solution, would usually lower the conductivity, and greatly if their masses differ widely.", "An element's sites are numbered in the order in which the structure lists them.", "Wavevectors q are in the reciprocal axes of the conventional cell.", "The remaining notes are on the crystal's structure and ground state.", "The gap in r²SCAN is typically 20 to 30% too narrow, by our tests."], "caution": "Some of these results are doubtful; see the notes after them.", "values": {"conductivity_W_per_m_K": null}, "structure": {"cell": {"a": 4.71, "b": 5.658, "c": 6.866, "beta": 107.11}, "sites": [["Ba", "2e", 0.1566, 0.25, 0.292], ["Se", "2e", 0.4322, 0.25, 0.838], ["O", "2e", 0.8069, 0.25, 0.8808], ["O", "4f", 0.3236, 0.017, 0.6768]], "relaxed_in": "r²SCAN", "starting_structure": "a calculated one from the Materials Project"}, "ground_state": {"method": "r²SCAN", "program": "dft", "energy_above_hull_meV_per_atom": 0, "magnetic_order": "none"}, "notes_on_the_results": {"notes": ["The conductivity isn't settled, since at 600 K the calculated widths of its phonons are on average 9.2% of their frequencies, and we trust this perturbation theory only up to 8%. Without four-phonon scattering, whose calculated rates are unsure once they are so high, the mean width would be 4.9%. The fitted force constants give no imaginary phonon.", "The solution itself came to 1.10 W/(m K), as a mean over directions. That and the figures below may be far off, and count as no values. In our tests, crystals that were too anharmonic mostly came out at 0.4 to 0.9 times their measured conductivities, but CuI at 4 times. The force constants were fitted to the forces in 142 randomly displaced supercells, with Born charges found by perturbation theory with r²SCAN.", "By direction, the solution came to 1.25 W/(m K) along a, 1.05 along b and 0.91 along c, and its principal values are 0.89, 1.05 and 1.37. The lowest lies 13° from c.", "The heat capacity is 2.21 MJ/(m³ K). In displacements as large as classical thermal motion's, the cubic forces are 24% of the harmonic ones. The strongest bonds set that figure, which says little of a loosely held atom. Over all the modes, most of which carry little heat, the phonons' widths are on average 9.2% of their frequencies, and would be 4.9% without four-phonon scattering. Four-phonon collisions make 29% of the scattering of those that carry the heat.", "Half of the heat is carried by phonons below 46 cm⁻¹, and nine tenths below 386, in a spectrum that reaches 811 and whose widest gap runs from 472 to 706. Half is carried by free paths of over 6.4 nm, in modes that hold 1.0% of the heat capacity. Half is carried by phonons that are faster than 2.1 km/s, and half by those that live longer than 2.9 ps. These medians follow whichever modes still carry the heat, so more scattering can raise them.", "By frequency, in steps of 50 cm⁻¹ from zero, the shares of the heat are 54, 26, 6, 2, 1, 0, 0, 2, 4 and 2%, with 3% above 500. By branch, counted from the lowest at each wavevector, the first 6 carry 20, 25, 27, 4, 3 and 2%, and the other 24 together 20%.", "These are the 8 modes with the largest shares of the heat on this mesh of 891 wavevectors, each with its number of equivalent wavevectors, its frequency, speed and lifetime, and their joint share: branch 3 at q = (1/11, 0, 0), ×2, 31 cm⁻¹, 4.5 km/s, 20 ps, 4.8%; branch 3 at q = (1/11, 0, −1/9), ×2, 29 cm⁻¹, 4.0 km/s, 16 ps, 3.1%; branch 2 at q = (0, 0, 1/9), ×2, 12 cm⁻¹, 2.1 km/s, 60 ps, 2.7%; branch 3 at q = (0, 0, 1/9), ×2, 23 cm⁻¹, 4.2 km/s, 12 ps, 2.2%; branch 3 at q = (0, 1/9, 1/9), ×4, 34 cm⁻¹, 4.0 km/s, 5.2 ps, 1.7%; branch 3 at q = (1/11, 1/9, 0), ×4, 43 cm⁻¹, 4.3 km/s, 4.1 ps, 1.6%; branch 1 at q = (1/11, 0, 0), ×2, 16 cm⁻¹, 2.4 km/s, 20 ps, 1.4%; branch 3 at q = (0, 1/9, 0), ×2, 28 cm⁻¹, 4.1 km/s, 6.3 ps, 1.3%. The modes nearest Γ also stand for the longer waves that the mesh misses, so their shares, and those of the lowest frequencies, depend on the mesh. The four-phonon rates are sampled at random, so the lifetime and share of a mode that is scattered mostly that way can be far off.", "It would be 45% higher without four-phonon scattering, the same with one isotope of each element, and the same by relaxation times. Tunnelling between modes gives 25% of it, or 0.28 W/(m K), which is left out of the shares of the heat above. Our own correction for the longest sound waves, which phono3py's mesh samples poorly, gives 10% of the conductivity. In grains of 100 nm, whose walls scatter every phonon, it is 0.98 W/(m K), or 89% as much. Of the heat in those grains, tunnelling aside, half is carried below 52 cm⁻¹ and nine tenths below 431, and the lowest three branches carry 67%. With the bulk crystal's tunnelling, the conductivity within such a grain is 1.08 W/(m K) along a, 0.99 along b and 0.79 along c. Tunnelling isn't calculated again for the mean values without four-phonon scattering, with one isotope of each element and in grains, but is held at 0.28 W/(m K).", "By the fitted force constants, the lowest optical mode at Γ is 70 cm⁻¹, moving the atoms mostly along b, with 51% of its kinetic energy on Ba, 37% on Se and 12% on O; and the lowest mode of the waves that double the cell, at q = (0, 0, 1/2), is 46 cm⁻¹, moving the atoms mostly along b, with 42% of its kinetic energy on Se, 38% on Ba and 20% on O (11% on O2).", "At 600 K its phonons are strongly damped. Heat then also shifts their frequencies, which is left out, and can change the value by a third or more.", "A separate calculation of its harmonic spectrum, by frozen waves, found no imaginary mode at its own wavevectors."]}, "run_times": {"this_property": ["Drawing of randomly displaced supercells: 2 s on 4 vCPUs (AMD EPYC).", "r²SCAN single point, 124 runs: from 11 s (30 atoms, 6 k-points) to 36 s (50 atoms, 6 k-points) on 4 vCPUs (AMD EPYC), summing to 41 min.", "r²SCAN single point, 22 runs (50 atoms): from 8 s to 14 s (both of those: 2×2×2 k-mesh) on 16 vCPUs (AMD EPYC), summing to 3.8 min.", "r²SCAN DFPT permittivity and Born charges with their ground state (10 atoms, 60 k-points, further k-points of its own for the field's response): 9 s on 16 vCPUs (AMD EPYC).", "phono3py and FourPhonon, phonon Boltzmann transport with three-phonon scattering and randomly sampled four-phonon processes, after a fit of force constants to given forces (10 atoms, 891 three-phonon q-points): 4.2 min on 16 vCPUs (AMD EPYC).", "Together these used 4.9 vCPU-hours."]}}